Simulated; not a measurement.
{"formula": "CrPd15In4", "space_group": "P4/mmm", "property": "relaxed structure and formation energy", "method": {"name": "r²SCAN", "program": "dft", "known_error": "On magnetic metals in our tests, it missed measured formation enthalpies by 0.08 eV per atom and volumes by 2% on average. Its competing phases and elements may have used any of our builds. Put on one zero, their energies agreed within 0.13 meV per atom in nine of ten, but about one magnetic run in fifty ended in another state."}, "notes": ["A learned potential took the relaxation's first steps, and DFT finished it. No distortion of lower symmetry was looked for, except any that an order of spins or orbitals brings, so the crystal may be unstable against one.", "The hull is built from a list of measured and predicted phases of these elements, in the same method. Most of those were relaxed by a learned potential and then loosely by DFT, which in a few left the potential's cell as it was.", "In our tests the cohesive energies of 22 transition metals missed by 0.4 eV per atom on average, and a compound carries its elements' errors in proportion.", "The states at the Fermi level are averaged over about 0.1 eV.", "A label such as Pd1 counts that element's sites, in the structure's order.", "Our list of phases has no other structure of this formula, so none was compared.", "r²SCAN puts the magnetic metals Cr, Fe and Co too low in energy beside many of their compounds, so one that has been made can seem unstable, most of all where that element is among its competing phases. In our tests, the formation energies of CoSb, Co₂P, Zr₂Co, HfCo₂, FeGe, FeSi and Cr₃Si lay about 0.1 to 0.2 eV per atom above measured ones, but those of Pt's alloys with Cr or Fe (CrPt₃, FePt, FePt₃ and Fe₃Pt) lay about as far below.", "r²SCAN can give a metal moments that are too large, or that the real one lacks, and can choose the wrong order."], "values": {"formation_energy_eV_per_atom": -0.411, "energy_above_hull_meV_per_atom": 23, "cohesive_energy_eV_per_atom": 4.14, "band_gap_eV": 0.0, "states_at_fermi_level_per_eV_per_atom": 0.74, "unenhanced_sommerfeld_coefficient_mJ_per_K2_per_mol_of_atoms": 1.73, "density_g_per_cm3": 11.13, "volume_Å3_per_atom": 15.73, "magnetic_order": "antiferromagnetic", "kind_of_order_is_decided_in_this_method": true, "net_moment_μB_per_formula_unit": 0.0, "dimensions_of_bonding": 3, "is_polar": false, "nearest_neighbours_Å": {"Cr–Pd": 2.74, "Pd–Pd": 2.74, "Pd–In": 2.81}, "neighbours": {"Cr": "12 Pd (8 at 2.74 and 4 at 2.81 Å) [cuboctahedron]", "Pd1": "8 Pd at 2.74 Å and 4 Cr at 2.81 Å [cuboctahedron]", "Pd2, Pd3, Pd4 and Pd6": "8 Pd at 2.81 to 2.84 Å and 4 In at 2.81 to 2.84 Å [cuboctahedron]", "Pd5": "2 Cr at 2.74 Å, 8 Pd (2 at 2.74, 4 at 2.81 and 2 at 2.82 Å) and 2 In at 2.85 Å [cuboctahedron]", "In1 and In2": "12 Pd at 2.81 to 2.85 Å [cuboctahedron]"}, "shortest_distances_of_other_pairs_Å": {"Cr–In": 3.93, "Cr–Cr": 3.97, "In–In": 3.97}, "lowest_mixture_of_other_formulas": [{"formula": "Pd3In", "space_group": "I4/mmm", "share_of_atoms": 0.8, "formation_energy_eV_per_atom": -0.503, "structure_is_from": "the Materials Project"}, {"formula": "CrPd3", "space_group": "Pm-3m", "share_of_atoms": 0.2, "formation_energy_eV_per_atom": -0.161, "structure_is_from": "the Materials Project"}], "energy_above_that_mixture_meV_per_atom": 23}, "structure": {"cell": {"a": 3.973, "c": 19.93}, "sites": [["Cr", "1a", 0, 0, 0], ["Pd", "1c", 0.5, 0.5, 0], ["Pd", "2e", 0, 0.5, 0.5], ["Pd", "2h", 0.5, 0.5, 0.1949], ["Pd", "2h", 0.5, 0.5, 0.3982], ["Pd", "4i", 0, 0.5, 0.0945], ["Pd", "4i", 0, 0.5, 0.297], ["In", "2g", 0, 0, 0.1973], ["In", "2g", 0, 0, 0.3989]], "relaxed_in": "r²SCAN", "before_relaxation": {"source": "a calculated one from the Alexandria database", "space_group": "P4/mmm", "cell": {"a": 4.001, "c": 20.154}, "sites": [["Cr", "1a", 0, 0, 0], ["Pd", "1c", 0.5, 0.5, 0], ["Pd", "2e", 0, 0.5, 0.5], ["Pd", "2h", 0.5, 0.5, 0.1944], ["Pd", "2h", 0.5, 0.5, 0.3982], ["Pd", "4i", 0, 0.5, 0.0935], ["Pd", "4i", 0, 0.5, 0.2967], ["In", "2g", 0, 0, 0.1966], ["In", "2g", 0, 0, 0.3986]]}}, "notes_on_the_results": {"notes": ["The formation energy is relative to antiferromagnetic bcc Cr, fcc Pd (ferromagnetic in r²SCAN, unlike the real metal; the moments lower that metal by about 10 meV per Pd atom) and tetragonal In."]}, "run_times": {"relaxation_and_ground_state": ["The learned potential PET-OMat, first guess at the structure, which DFT may not use (20 atoms): 8 s on 4 vCPUs (AMD EPYC).", "r²SCAN single point, 3 runs (20 atoms, spin-polarised): from 40 s (32 k-points) to 50 s (98 k-points, light settings) on 4 vCPUs (Intel Xeon), summing to 2.2 min.", "r²SCAN single point, 9 runs (spin-polarised): from 11 s (20 atoms, 162 k-points, light settings) to 99 s (40 atoms, 200 k-points) on 16 vCPUs, summing to 5.8 min.", "r²SCAN relaxation, 2 runs (spin-polarised): 38 s (20 atoms, 128 k-points, 5 steps) and 1.7 min (40 atoms, 81 k-points, 4 steps) on 16 vCPUs (Intel Xeon).", "r²SCAN single point with band energies (40 atoms, 200 k-points, bands at 53 k-points, spin-polarised): 3.0 min on 16 vCPUs (Intel Xeon).", "Together these used 3.1 vCPU-hours."]}}